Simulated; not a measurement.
{"formula": "Sr2HfTiO6", "space_group": "Fm-3m", "property": "phonon spectrum", "method": {"name": "harmonic phonons by finite displacements in r²SCAN", "program": "Our DFT code for the forces and phonopy 4.13 for the interpolation, with our own scripts for the force constants and sums", "known_error": "In our tests of r²SCAN, 11 of 136 crystals with a measured structure had an imaginary mode, and in 7 crystals whose lowest mode was at 20i to 73i cm⁻¹, VASP's lay within 9 cm⁻¹ of it."}, "notes": ["The force constants are from frozen waves at 6 distinct wavevectors, on a superlattice that is at least 16 Å across.", "The LO–TO splitting is from Born charges and ε∞ found by perturbation theory in our DFT code with r²SCAN.", "The zone's boundary is listed only where a wave doubles the cell.", "The dispersion's lines are in the reciprocal axes of the conventional cell, and run from Γ up to the wave that doubles the primitive cell. A point with * is interpolated, which is least sure for the lowest branches, and can make a real mode imaginary. At ζ = 0 the longitudinal modes have their shift for that direction.", "A negative frequency is an imaginary one.", "The values leave out spin–orbit coupling.", "The remaining notes are on the crystal's structure and ground state.", "In a wide-gap oxide of Ti, V, Nb, Ta, Mo or W, the gap in r²SCAN is typically 0 to 15% below the measured edge of absorption, by our tests."], "caution": "Some of these results are doubtful; see the notes after them.", "structure": {"cell": {"a": 8.02}, "sites": [["Sr", "8c", 0.25, 0.25, 0.25], ["Hf", "4a", 0, 0, 0], ["Ti", "4b", 0.5, 0.5, 0.5], ["O", "24e", 0.2565, 0, 0]], "relaxed_in": "r²SCAN", "starting_structure": "a calculated one from the Alexandria database"}, "values": {"has_imaginary_modes": true, "most_imaginary_frequency_cm-1": -132, "most_imaginary_at": "Γ", "highest_frequency_cm-1": 861, "optical_frequencies_at_gamma_cm-1": [-132, -132, -132, 84, 84, 84, 111, 111, 111, 177, 177, 177, 202, 202, 202, 353, 353, 353, 414, 414, 414, 559, 559, 559, 571, 571, 861], "frequencies_at_zone_boundary_cm-1": {"X": [-112, 80, 80, 87, 87, 89, 113, 113, 122, 159, 188, 188, 224, 224, 236, 241, 271, 271, 313, 313, 409, 409, 439, 479, 519, 540, 540, 586, 781, 830], "L": [83, 83, 89, 89, 96, 96, 105, 105, 111, 137, 140, 140, 193, 208, 208, 281, 300, 300, 355, 355, 361, 361, 424, 468, 555, 555, 584, 584, 812, 831]}, "dispersion_cm-1": {"(ζ, 0, 0)": {"ζ = 0": [-132, -132, -132, 0, 0, 0, 84, 84, 111, 111, 111, 132, 177, 177, 202, 202, 202, 315, 353, 353, 414, 414, 414, 444, 559, 559, 571, 571, 770, 861], "ζ = 1/2": [-122, 58, 58, 88, 88, 94, 94, 101, 117, 117, 124, 165, 184, 184, 224, 243, 243, 256, 342, 342, 409, 409, 427, 459, 550, 550, 558, 579, 779, 847], "ζ = 1": [-112, 80, 80, 87, 87, 89, 113, 113, 122, 159, 188, 188, 224, 224, 236, 241, 271, 271, 313, 313, 409, 409, 439, 479, 519, 540, 540, 586, 781, 830]}, "(ζ, ζ, 0)": {"ζ = 0": [-132, -132, -132, 0, 0, 0, 84, 84, 111, 111, 111, 132, 177, 177, 202, 202, 202, 315, 353, 353, 414, 414, 414, 444, 559, 559, 571, 571, 770, 861], "ζ = 1/2": [73, 74, 79, 88, 93, 100, 105, 112, 112, 125, 139, 171, 178, 228, 236, 253, 254, 304, 339, 348, 374, 378, 449, 458, 542, 552, 574, 585, 801, 833], "ζ = 1": [-112, 80, 80, 87, 87, 89, 113, 113, 122, 159, 188, 188, 224, 224, 236, 241, 271, 271, 313, 313, 409, 409, 439, 479, 519, 540, 540, 586, 781, 830]}, "(ζ, ζ, ζ)": {"ζ = 0": [-132, -132, -132, 0, 0, 0, 84, 84, 111, 111, 111, 132, 177, 177, 202, 202, 202, 315, 353, 353, 414, 414, 414, 444, 559, 559, 571, 571, 770, 861], "ζ = 1/4*": [-83, -61, -61, 58, 58, 95, 103, 103, 112, 117, 117, 136, 185, 197, 197, 251, 251, 305, 338, 338, 402, 402, 418, 457, 555, 555, 579, 579, 776, 853], "ζ = 1/2": [83, 83, 89, 89, 96, 96, 105, 105, 111, 137, 140, 140, 193, 208, 208, 281, 300, 300, 355, 355, 361, 361, 424, 468, 555, 555, 584, 584, 812, 831]}}, "density_of_states": {"bin_width_cm-1": 50, "percent_of_modes": [1, 18, 13, 9, 8, 7, 7, 6, 4, 4, 5, 9, 0, 0, 0, 2, 4, 0], "percent_imaginary": 2.6}, "mean_frequency_cm-1": null, "zero_point_energy_meV_per_atom": null, "vibrational_entropy_J_per_K_mol_atoms": null, "isochoric_heat_capacity_J_per_K_mol_atoms": null}, "ground_state": {"method": "r²SCAN", "program": "our DFT code", "energy_above_hull_meV_per_atom": 23, "magnetic_order": "none"}, "notes_on_the_results": {"notes": ["There are imaginary modes at 3 of the 6 wavevectors that were calculated. The lowest calculated mode is 132i cm⁻¹ at Γ. It has 100% of its kinetic energy on O. O moves furthest. So the crystal would distort at 0 K, unless zero-point motion prevents it. Heat can make such a structure stable, which harmonic phonons can't show.", "The optical frequencies at Γ are without the shift of the longitudinal modes, which takes none above the highest.", "The sums over the modes don't count as values, since they need every mode to be real. With every imaginary mode, which is 2.6% of all, taken as a real one of the same size, the sums over the zone give a mean frequency of 298 cm⁻¹, a zero-point energy of 55.5 meV per atom, and at 298 K an entropy of 25.4 and a heat capacity of 20.3 J/(K·mol of atoms). The lowest gap in the spectrum runs from 479 to 519 cm⁻¹."]}, "run_times": {"this_property": ["Our DFT code, r²SCAN single point, 5 runs (10 atoms, 128 k-points): 7 to 21 s each on 4 vCPUs (AMD EPYC), summing to 73 s.", "Our DFT code, r²SCAN single point, 20 runs: from 9 s (20 atoms, 64 k-points) to 27 s (40 atoms, 32 k-points) on 16 vCPUs (AMD EPYC), summing to 6.1 min.", "Our DFT code, r²SCAN DFPT permittivity and Born charges with their ground state (10 atoms, 4×4×4 k-mesh, further k-points of its own for the field's response): 11 s on 4 vCPUs (AMD EPYC).", "phonopy, phonon spectrum and thermal properties from given force constants (10 atoms): 2 s on 4 vCPUs (AMD EPYC).", "phonopy, phonon density of states from given force constants (10 atoms): 3 s on 4 vCPUs (AMD EPYC).", "phonopy, phonon dispersion from given force constants (10 atoms): 2 s on 4 vCPUs (AMD EPYC).", "Together these used 1.7 vCPU-hours."]}}